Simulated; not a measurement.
{"formula": "Cs2TlScBr6", "space_group": "R-3", "property": "refractive index and optical absorption", "method": {"name": "r²SCAN+rVV10 by independent particles, moved to HSE06's gap, without excitons, local fields, phonons or spin–orbit coupling", "program": "dft", "known_error": "In our tests on 54 crystals with direct gaps over 1.2 eV, it missed the refractive index measured below the gap by 3% on average, while Abbe numbers were about a quarter too high, and absorption near the edge was often only half the measured."}, "notes": ["If p, d or f levels of Tl form a band edge, spin–orbit coupling mixes them, which can brighten a weak or forbidden transition, though not one that parity forbids.", "The onsets share the error of HSE06's gap. In our tests on ten halides of Tl or Pb, HSE06 without spin–orbit coupling missed the measured gap by 0.3 eV on average, either way.", "In our tests on five halides of Tl or Pb, HSE06's gap with the coupling was 0.4 to 1.0 eV narrower than the measured one.", "Coordinates of k are in the reciprocal axes of the conventional cell.", "The remaining notes are on the crystal's structure and ground state.", "The gap of a halide in r²SCAN+rVV10 is typically 25 to 35% too narrow, by our tests.", "With spin–orbit coupling a gap in r²SCAN+rVV10 is usually too narrow, so it needn't be nearer the real one than the gap without."], "caution": "Some of these results are doubtful; see the notes after them.", "structure": {"cell": {"a": 8.298, "c": 18.713}, "sites": [["Cs", "6c", 0, 0, 0.2479], ["Tl", "3a", 0, 0, 0], ["Sc", "3b", 0, 0, 0.5], ["Br", "18f", 0.04, 0.4585, 0.2476]], "relaxed_in": "r²SCAN+rVV10", "starting_structure": "a calculated one from the Open Quantum Materials Database"}, "values": {"refractive_index_at_long_wavelengths": 1.87, "electronic_permittivity": 3.5, "refractive_index_at_589_nm": 1.93, "refractive_index_at_589_nm_by_polarisation": {"across c": 1.94, "along c": 1.91}, "birefringence_at_long_wavelengths": 0.027, "birefringence_at_589_nm": 0.03, "abbe_number": 20, "onset_of_direct_absorption_at_1_per_μm_eV": 4.02, "onset_above_band_gap_eV": 0.02, "onset_of_direct_absorption_at_10_per_μm_eV": 4.21, "direct_absorption_at_589_nm_per_μm": 0, "efficiency_of_an_ideal_solar_cell_0.5_μm_thick_by_direct_absorption_percent": 0.0}, "ground_state": {"method": "r²SCAN+rVV10", "program": "dft", "energy_above_hull_meV_per_atom": 25, "magnetic_order": "none"}, "notes_on_the_results": {"notes": ["Every transition is moved up by 0.77 eV, which makes the least direct gap 4.01 eV, as in HSE06. That is also its band gap, to within 0.02 eV.", "The transition across r²SCAN+rVV10's least direct gap, at the zone-boundary point k = (0.5, 0, 0.5), is weak: its Kane energy 2|p|²/m is 0.58 eV, as a mean over polarisations (0.39 across c and 0.96 along c). The first transition at that point whose mean Kane energy is 1 eV or more lies 0.80 eV higher.", "The polarisations' onsets lie close together: their spread, from where one reaches 1 per μm to where all do, is 0.03 eV.", "Up to 11 eV, the mean ε₂, smoothed by 0.1 eV, has peaks of 1.2 at 4.3 eV, 5.5 at 5.1 eV, 3.6 at 7.0 eV and 3.5 at 9.0 eV.", "Spin–orbit coupling, which is left out, narrows the least direct gap by 0.14 eV, and may move the onsets by as much."]}, "run_times": {"this_property": ["HSE06 single point with band energies (10 atoms, 16 k-points, bands at 3 k-points): 14 s on 16 vCPUs (Intel Xeon).", "r²SCAN+rVV10 single point with independent-particle optics (10 atoms, 50 k-points, 110 bands, k·p interpolation between the k-points): 52 s on 4 vCPUs (Intel Xeon).", "r²SCAN+rVV10 single point with independent-particle optics (10 atoms, 50 k-points, 1 k-point for the optics, 31 empty bands): 31 s on 4 vCPUs (Intel Xeon).", "Together these used 9.3 vCPU-minutes."]}}